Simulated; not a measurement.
{"formula": "Ti4V4Mo3", "space_group": "C2/m", "property": "electric field gradients and quadrupole couplings", "method": {"name": "r²SCAN", "program": "dft", "known_error": "In our tests on 74 crystals, none a known magnet or with a U, 83 quadrupole couplings lay typically 10% from the measured ones, but small ones can be far off, and in four salts with nearly degenerate d orbitals Fe's Mössbauer splittings were mostly 1.6 to 3 times too large."}, "notes": ["The gradients are for atoms at rest. Vzz is the tensor's principal value of largest size. A coupling is the size of eQVzz/h, for the isotope's tabulated quadrupole moment Q (Stone, IAEA, INDC(NDS)-0833, 2021). A site's number counts its element's sites in the structure's order.", "The gradients are those of the magnetic state, whose order, uneven filling of the orbitals or slight distortion can give a site a gradient or an asymmetry that the structure's symmetry forbids. Where it makes a site's atoms differ, the largest is given. An NQR line leaves out the hyperfine field of that order, which would split it.", "The remaining notes are on the crystal's structure and ground state.", "r²SCAN can give a metal moments that are too large, or that the real one lacks, and can choose the wrong order."], "caution": "Some of these results are doubtful; see the notes after them.", "structure": {"cell": {"a": 27.621, "b": 4.377, "c": 2.786, "beta": 92.19}, "sites": [["Ti", "4i", 0.0894, 0, 0.7323], ["Ti", "4i", 0.2746, 0, 0.2153], ["V", "4i", 0.1789, 0, 0.3874], ["V", "4i", 0.4559, 0, 0.685], ["Mo", "2a", 0, 0, 0], ["Mo", "4i", 0.3657, 0, 0.9132]], "relaxed_in": "r²SCAN", "starting_structure": "a calculated one from the Alexandria database"}, "values": {"sites": {"Ti1": {"Vzz_1e21_V_per_m2": 0.47, "asymmetry": 0.85, "isotope": "49Ti", "quadrupole_coupling_size_MHz": 2.83, "highest_NQR_line_MHz": 0.559}, "Ti2": {"Vzz_1e21_V_per_m2": 0.43, "asymmetry": 0.48, "isotope": "49Ti", "quadrupole_coupling_size_MHz": 2.59, "highest_NQR_line_MHz": 0.542}, "V1": {"Vzz_1e21_V_per_m2": 1.41, "asymmetry": 0.38, "Vzz_axis": "towards a neighbouring Ti", "isotope": "51V", "quadrupole_coupling_size_MHz": 1.77, "highest_NQR_line_MHz": 0.374}, "V2": {"Vzz_1e21_V_per_m2": -0.42, "asymmetry": 0.18, "Vzz_axis": "at 42° to its shortest bond (to Mo)", "isotope": "51V", "quadrupole_coupling_size_MHz": 0.526, "highest_NQR_line_MHz": 0.112}, "Mo1": {"Vzz_1e21_V_per_m2": 5.6, "asymmetry": 0.63, "isotope": "95Mo", "quadrupole_coupling_size_MHz": 2.98, "highest_NQR_line_MHz": 0.838}, "Mo2": {"Vzz_1e21_V_per_m2": -5.69, "asymmetry": 0.31, "isotope": "95Mo", "quadrupole_coupling_size_MHz": 3.02, "highest_NQR_line_MHz": 0.891}}}, "ground_state": {"method": "r²SCAN", "program": "dft", "energy_above_hull_meV_per_atom": 44, "magnetic_order": "antiferromagnetic"}, "notes_on_the_results": {"notes": ["By Löwdin's projections, V1's d orbitals hold 3.94 electrons, and dxy + dx²−y² − (dxz + dyz)/2 − dz² is −0.05, with z along the axis of Vzz; V2's d orbitals hold 3.91 electrons, and dxy + dx²−y² − (dxz + dyz)/2 − dz² is +0.02, with z along the axis of Vzz. These counts move charge from anions to cations, so they compare only between sites with like neighbours, and to about 0.03 electron. A positive imbalance makes Vzz more positive, but uneven p orbitals, which aren't counted, often outweigh it.", "At Ti1, Ti2, Mo1 and Mo2, a coarser mesh of k-points may change the gradient by up to a quarter, or by 0.04 × 10²¹ V/m² where it is small.", "Where the asymmetry is near 1, Vzz's sign and axis say little."]}, "run_times": {"this_property": ["r²SCAN single point with electric field gradients, 2 runs (22 atoms, spin-polarised): 2.6 min (288 k-points) and 6.0 min (640 k-points) on 16 vCPUs (AMD EPYC).", "r²SCAN single point (22 atoms, 324 k-points, spin-polarised): 3.9 min on 16 vCPUs (AMD EPYC).", "Together these used 3.3 vCPU-hours."]}}